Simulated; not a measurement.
{"formula": "Rb2NaHgF6", "space_group": "I4/mmm", "property": "electric field gradients and quadrupole couplings", "method": {"name": "r²SCAN", "program": "dft", "known_error": "These runs use the DFT code's usual PAW data, as the ground state did."}, "notes": ["The gradients are for atoms at rest. Vzz is the tensor's principal value of largest size. A coupling is the size of eQVzz/h, for the isotope's tabulated quadrupole moment Q (Stone, IAEA, INDC(NDS)-0833, 2021). A site's number counts its element's sites in the structure's order.", "Spin–orbit coupling is left out, which can move the gradients at and beside Hg. In our tests it moved some heavy elements' by next to nothing, and Bi's in Bi₂Se₃ by over half.", "We haven't compared a gradient at Hg with measurement, so the known error doesn't cover it.", "The gradients are those of the magnetic state, whose order, uneven filling of the orbitals or slight distortion can give a site a gradient or an asymmetry that the structure's symmetry forbids. Where it makes a site's atoms differ, the largest is given. An NQR line leaves out the hyperfine field of that order, which would split it.", "The remaining notes are on the crystal's structure and ground state.", "r²SCAN can choose the wrong magnetic order, or give one to a crystal that really has none."], "caution": "The crystal's structure or ground state is in some doubt; see the notes after the results.", "structure": {"cell": {"a": 6.104, "c": 9.079}, "sites": [["Rb", "4d", 0, 0.5, 0.25], ["Na", "2a", 0, 0, 0], ["Hg", "2b", 0, 0, 0.5], ["F", "4e", 0, 0, 0.2435], ["F", "8h", 0.2581, 0.2581, 0]], "relaxed_in": "r²SCAN", "starting_structure": "a calculated one from the Alexandria database"}, "values": {"sites": {"Rb": {"Vzz_1e21_V_per_m2": 1.76, "asymmetry": 0.0, "isotope": "87Rb", "quadrupole_coupling_size_MHz": 5.69, "highest_NQR_line_MHz": 2.84}, "Na": {"Vzz_1e21_V_per_m2": -1.07, "asymmetry": 0.0, "isotope": "23Na", "quadrupole_coupling_size_MHz": 2.69, "highest_NQR_line_MHz": 1.35}, "Hg": {"Vzz_1e21_V_per_m2": -19.7, "asymmetry": 0.0, "Vzz_axis": "along c (towards a neighbouring F)", "isotope": "201Hg", "quadrupole_coupling_size_MHz": 185, "highest_NQR_line_MHz": 92.4}, "F1": {"Vzz_1e21_V_per_m2": 5.12, "asymmetry": 0.0}, "F2": {"Vzz_1e21_V_per_m2": 16.4, "asymmetry": 0.02}}}, "ground_state": {"method": "r²SCAN", "program": "dft", "energy_above_hull_meV_per_atom": 0, "magnetic_order": "ferromagnetic", "kind_of_order_is_decided_in_this_method": false}, "notes_on_the_results": {"notes": ["The remaining notes are on the crystal's structure and ground state.", "The crystal's relaxation began in space group Fm-3m with 10 atoms in the primitive cell, and didn't keep that symmetry.", "The magnetic order is undecided, since the lowest states are too close to rank with confidence.", "The gap depends on the order: in r²SCAN and on the same k-points, another state, with opposed spins and no net moment, has a gap that is 0.20 eV wider.", "In r²SCAN, a gap as narrow as this crystal's is often half the real one, or less."]}, "run_times": {"this_property": ["r²SCAN single point with electric field gradients (10 atoms, 6×6×6 k-mesh, spin-polarised): 32 s on 4 vCPUs (Intel Xeon)."]}}